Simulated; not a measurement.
{"formula": "Sn3Se4", "space_group": "C2/m", "property": "surface energy and work function", "of": {"face": "(0 0 1)", "terminations": ["half a plane of Sn, with Se at 1.10 Å beneath it as cut", "half a plane of Sn, with Se at 1.54 Å beneath it as cut"]}, "method": {"name": "r²SCAN+rVV10 on a slab", "program": "dft", "known_error": "In our r²SCAN tests, work functions were 0.2 eV too low on average and up to 0.7 (37 faces of 16 crystals), and five elements' mean surface energies within 21% of measurement; compounds' are untested."}, "notes": ["The surface stress is rough: in our test on one face of a metal, it went from 0.8 to 1.9 N/m with the mesh and the thickness.", "The cut leaves half of one plane on each side, and a face that ends in a whole plane can have very different values.", "The cut breaks 13.0 Sn–Se (2.76 to 3.01 Å) bonds per nm², for the two new faces together.", "The slab's two sides differ, so its energy and stress are their means, and any pair of numbers is in the order of the terminations.", "The slab is bare and stoichiometric. A learned potential (PET-OMat) chose its cut and starting positions, from which r²SCAN+rVV10 relaxed it, with its middle held. A reconstruction may have been missed, and no other thickness was tried.", "The values leave out spin–orbit coupling."], "caution": "Some of these results are doubtful; see the notes after them.", "structure": {"cell": {"a": 15.447, "b": 3.996, "c": 6.934, "beta": 115.95}, "sites": [["Sn", "2a", 0, 0, 0], ["Sn", "4i", 0.2639, 0, 0.2762], ["Se", "4i", 0.125, 0, 0.4535], ["Se", "4i", 0.3735, 0, 0.0292]], "relaxed_in": "r²SCAN+rVV10", "starting_structure": "a calculated one from the Alexandria database", "slab": {"atoms": 42, "thickness_A": 18.7, "surface_cell": {"a": 7.98, "b": 7.99, "gamma": 104.5}}}, "values": {"mean_surface_energy_J_per_m2": 0.36, "work_function_eV": [4.96, 4.33], "mean_tensile_surface_stress_averaged_over_directions_N_per_m": 0.4, "outer_atoms_move_out_from_slab_middle_A": [{"Sn": -0.3}, {"Sn": -0.3}]}, "ground_state": {"method": "r²SCAN+rVV10", "program": "dft", "energy_above_hull_meV_per_atom": 67, "magnetic_order": "none"}, "notes_on_the_results": {"notes": ["The atoms of so soft a crystal can stay where the learned potential left them, with forces under the limit, so the outer atoms' moves are unsure.", "Another cut of this face gives 0.31 J/m², as the mean of its two sides.", "The remaining notes are on the crystal's structure and ground state.", "Another structure of this formula, one from Alexandria in space group R-3m, lies 27 meV per atom below the crystal."]}, "run_times": {"this_property": ["The learned potential PET-OMat, first guess at the structure, which DFT may not use (7 atoms): 10 s on 4 vCPUs (AMD EPYC).", "The learned potential PET-OMat, screening and relaxations of candidate slabs, 3 runs (at most 112 atoms): from 33 s (1 face) to 3.1 min (16 faces) on 16 vCPUs, summing to 4.3 min.", "r²SCAN+rVV10 relaxation in a fixed cell, 5 runs (cell with vacuum): from 33 s (14 atoms, 60 k-points, 6 steps) to 2.5 min (42 atoms, 25 k-points, 6 steps) on 16 vCPUs (AMD EPYC), summing to 6.1 min.", "r²SCAN+rVV10 single point, 10 runs: from 21 s (7 atoms, 1,078 k-points) to 2.1 min (42 atoms, 49 k-points, cell with vacuum) on 16 vCPUs (AMD EPYC), summing to 8.0 min.", "Together these used 4.9 vCPU-hours.", "These runs were for 5 cuts of its faces together."]}}